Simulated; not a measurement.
{"formula": "Bi2RhS4", "space_group": "C2/m", "property": "relaxed structure and formation energy", "method": {"name": "r²SCAN", "program": "dft", "known_error": "On compounds other than oxides and halides in our tests, it missed measured formation enthalpies by 0.06 eV per atom and volumes by 1.6% on average. Its competing phases and elements may have used any of our builds. Put on one zero, their energies agreed within 0.13 meV per atom in nine of ten, but about one magnetic run in fifty ended in another state."}, "notes": ["The hull is built from a list of measured and predicted phases of these elements, in the same method. Most of those were relaxed by a learned potential and then loosely by DFT, which in a few left the potential's cell as it was.", "In our tests the cohesive energies of 22 transition metals missed by 0.4 eV per atom on average, and a compound carries its elements' errors in proportion.", "Without spin–orbit coupling, which lowers free atoms of Tl, Pb, Bi and Po, the cohesive energy is too high.", "A label such as Bi1 counts that element's sites, in the structure's order.", "The formation energy is relative to rhombohedral Bi, fcc Rh and orthorhombic S₈.", "Our list of phases has no other structure of this formula, so none was compared.", "The magnetic orders were compared without spin–orbit coupling, which is strong on Rh, and can change which is lowest."], "caution": "Some of these results are doubtful; see the notes after them.", "values": {"formation_energy_eV_per_atom": -0.383, "energy_above_hull_meV_per_atom": 105, "cohesive_energy_eV_per_atom": 3.5, "band_gap_eV": 0.0, "states_at_fermi_level_per_eV_per_atom": 0.18, "unenhanced_sommerfeld_coefficient_mJ_per_K2_per_mol_of_atoms": 0.42, "density_g_per_cm3": 6.82, "volume_Å3_per_atom": 22.58, "magnetic_order": "antiferromagnetic", "kind_of_order_is_decided_in_this_method": true, "net_moment_μB_per_formula_unit": 0.0, "formation_energy_with_spin_orbit_eV_per_atom": -0.317, "band_gap_with_spin_orbit_eV": 0.0, "states_at_fermi_level_with_spin_orbit_per_eV_per_atom": 0.32, "dimensions_of_bonding": 3, "is_polar": false, "nearest_neighbours_Å": {"Rh–S": 2.35, "Bi–S": 2.66}, "neighbours": {"Bi1": "6 S at 2.69 to 2.96 Å [BiS₆ octahedron, uneven bonds, angles 79 to 99°]", "Bi2": "5 S (1 at 2.66, 2 at 2.73 and 2 at 2.96 Å) [2 more S at 3.46 Å]", "Rh1 and Rh2": "6 S at 2.35 to 2.52 Å [RhS₆ octahedron, angles 77 to 103°]", "S1 and S3": "2 Rh at 2.49 to 2.52 Å and 3 Bi at 2.66 to 2.96 Å", "S2": "1 Rh at 2.35 Å and 3 Bi (2 at 2.73 and 1 at 2.95 Å)", "S4": "1 Rh at 2.39 Å and 2 Bi at 2.72 Å"}, "shortest_distances_of_other_pairs_Å": {"Bi–Rh": 3.75, "Bi–Bi": 3.9, "Rh–Rh": 3.9}, "lowest_mixture_of_other_formulas": [{"formula": "Bi2S3", "space_group": "Pnma", "share_of_atoms": 0.625, "formation_energy_eV_per_atom": -0.427, "structure_is_from": "the Materials Project"}, {"formula": "Rh2S3", "space_group": "Pbcn", "share_of_atoms": 0.268, "formation_energy_eV_per_atom": -0.626, "structure_is_from": "the Materials Project"}, {"formula": "BiRhS", "space_group": "P2_13", "share_of_atoms": 0.107, "formation_energy_eV_per_atom": -0.496, "structure_is_from": "the Materials Project"}], "energy_above_that_mixture_meV_per_atom": 105}, "structure": {"cell": {"a": 12.089, "b": 3.898, "c": 14.626, "beta": 113.46}, "sites": [["Bi", "4i", 0.1619, 0, 0.366], ["Bi", "4i", 0.1995, 0, 0.8588], ["Rh", "2a", 0, 0, 0], ["Rh", "2d", 0, 0.5, 0.5], ["S", "4i", 0.14, 0, 0.5418], ["S", "4i", 0.1533, 0, 0.1615], ["S", "4i", 0.3883, 0, 0.0329], ["S", "4i", 0.4937, 0, 0.3345]], "relaxed_in": "r²SCAN", "before_relaxation": {"source": "a calculated one from the Open Quantum Materials Database", "space_group": "C2/m", "cell": {"a": 12.261, "b": 3.882, "c": 14.56, "beta": 114.27}, "sites": [["Bi", "4i", 0.163, 0, 0.3649], ["Bi", "4i", 0.1943, 0, 0.855], ["Rh", "2a", 0, 0, 0], ["Rh", "2d", 0, 0.5, 0.5], ["S", "4i", 0.1366, 0, 0.5419], ["S", "4i", 0.1572, 0, 0.1631], ["S", "4i", 0.3923, 0, 0.0319], ["S", "4i", 0.4932, 0, 0.3327]]}}, "notes_on_the_results": {"notes": ["DFT reaches this structure both by itself and after a learned potential has taken the relaxation's first steps. No distortion of lower symmetry was looked for, except any that an order of spins or orbitals brings, so the crystal may be unstable against one.", "The values with spin–orbit coupling rest on a further run, with no atom moved and the spins started along c. All the others leave it out. In our tests on four compounds of Pb, formation energies lay 0.12 eV per atom below measured enthalpies on average without the coupling, and 0.03 below with it. The coupling's change in the states at the Fermi level is only rough, above all near a band's edge, since its tetrahedra aren't corrected for the bands' curvature.", "The states at the Fermi level are averaged over about 0.1 eV. Its bands overlap so little that this average may be what gives it most of them, so they and the Sommerfeld coefficient are only rough.", "Through its 6 S, Bi1 shares edges with 4 Bi and 3 Rh, and corners with 2 Bi (Bi–S–Bi 110°) and 3 Rh. Through its 5 S, Bi2 shares edges with 4 Bi and 3 Rh, and corners with 2 Bi (Bi–S–Bi 110°) and 2 Rh. Through its 6 S, Rh1 shares edges with 6 Bi and 2 Rh, and corners with 6 Bi. Through its 6 S, Rh2 shares edges with 6 Bi and 2 Rh, and corners with 4 Bi.", "DFT often gives a metal weak moments that the real one lacks, so this one's may not be real.", "It has no gap, as the valence and conduction bands overlap, by at least 0.14 eV.", "With spin–orbit coupling it has no gap, as the valence and conduction bands overlap by at least 0.07 eV. Without it there is none, as they overlap by at least 0.14 eV. The two overlaps come from different k-points, so a change in them needn't all be the coupling's.", "Its bands, in r²SCAN, touch or overlap only slightly, and that functional can close a real gap.", "Spin–orbit coupling takes its largest spin moment from 0.46 to 0.32 μB."]}, "run_times": {"relaxation_and_ground_state": ["The learned potential PET-MAD, first guess at the structure, which DFT may not use (14 atoms): 10 s on 4 vCPUs (AMD EPYC).", "r²SCAN single point, 2 runs (14 atoms, 36 k-points, spin-polarised): 9 to 18 s each on 4 vCPUs (AMD EPYC).", "r²SCAN single point, 15 runs: from 7 s (14 atoms, 135 k-points, light settings) to 3.3 min (56 atoms, 150 k-points, spin-polarised) on 16 vCPUs (AMD EPYC), summing to 11 min.", "r²SCAN relaxation, 6 runs (spin-polarised): from 41 s (14 atoms, 120 k-points, 8 steps) to 2.5 min (56 atoms, 45 k-points, 6 steps) on 16 vCPUs (AMD EPYC), summing to 7.8 min.", "r²SCAN relaxation (14 atoms, 64 k-points, spin-polarised, 6 steps): 74 s on 16 vCPUs (AMD EPYC).", "r²SCAN single point with band energies, 3 runs (28 atoms, 300 k-points, spin-polarised): from 79 s (bands at 9 k-points) to 2.3 min (bands at 140 k-points) on 16 vCPUs (AMD EPYC), summing to 5.2 min.", "r²SCAN single point with density of states (28 atoms, 32 k-points, 256-point k-mesh for the density of states, spin-polarised): 52 s on 16 vCPUs (AMD EPYC).", "r²SCAN+SOC single point with density of states (28 atoms, 32 k-points, 256-point k-mesh for the density of states): 2.6 min on 16 vCPUs (AMD EPYC).", "r²SCAN+SOC single point with band energies (28 atoms, 32 k-points, bands at 12 k-points): 90 s on 16 vCPUs (AMD EPYC).", "Together these used 8.1 vCPU-hours."]}}